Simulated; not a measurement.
{"series": "Ions by the loss of OH from Sb(OH)ₙ, in the gas", "what_changes": "the number of OH ligands, n", "about": "These values are gathered from the members' own records, and the series may have further members that aren't given here. A pair of members is compared in the methods that have both. The methods disagree on it if two put it in opposite orders, each by more than any stated margin, and it's otherwise too close to tell if one is within that margin. Signs are counted likewise. A percentage is null where the mean size is within the margin. Agreement between methods doesn't show that they're right.", "quantities": [{"quantity": "the threshold at 0 K of dissociative attachment, with the electron on what is lost, in eV", "methods_and_checks": ["A threshold is the least energy that an electron has to bring for the parts at rest, with no barrier or resonance calculated, and a negative one means that the step gives out energy. Single points in PySCF, in a triple-zeta basis with diffuse functions (quadruple zeta for CCSD(T)), on ωB97X-D3(BJ) structures, with a shared spin–orbit shift and, unless the value is vertical, zero-point energy. A member may never have been made. Each ion has the lowest form that any start reached. Other isomers weren't searched for, and may lie lower. Thresholds of attachment aren't checked against measurements."], "members": [{"member": "e⁻ + Sb(OH) → Sb + OH⁻", "ωB97M-V": 1.35, "PBE0-D3(BJ)": 1.42, "r²SCAN-D4": 1.43, "B2GP-PLYP-D3(BJ)": 1.29, "CCSD(T)": 1.19}, {"member": "e⁻ + Sb(OH)2 → Sb(OH) + OH⁻", "ωB97M-V": 1.69, "PBE0-D3(BJ)": 1.73, "r²SCAN-D4": 1.72, "B2GP-PLYP-D3(BJ)": 1.64, "CCSD(T)": 1.62}, {"member": "e⁻ + Sb(OH)3 → Sb(OH)2 + OH⁻", "ωB97M-V": 2.11, "PBE0-D3(BJ)": 2.13, "r²SCAN-D4": 2.14, "B2GP-PLYP-D3(BJ)": 2.08, "CCSD(T)": 2.14}], "agreement": {"margin": 0.05, "all methods": {"on_each_member's_sign": {"agree": 3, "disagree": 0}, "on_each_pair's_order": {"agree": 3, "disagree": 0}}, "PBE0-D3(BJ) against ωB97M-V": {"on_each_member's_sign": {"agree": 3, "disagree": 0}, "on_each_pair's_order": {"agree": 3, "disagree": 0}, "mean_difference": 0.0433, "mean_absolute_difference_as_percent_of_the_mean_size": 2.5, "mean_absolute_difference_in_changes_between_members_as_percent_of_their_mean_size": 6.6}, "r²SCAN-D4 against ωB97M-V": {"on_each_member's_sign": {"agree": 3, "disagree": 0}, "on_each_pair's_order": {"agree": 3, "disagree": 0}, "mean_difference": 0.0467, "mean_absolute_difference_as_percent_of_the_mean_size": 2.7, "mean_absolute_difference_in_changes_between_members_as_percent_of_their_mean_size": 6.6}, "B2GP-PLYP-D3(BJ) against ωB97M-V": {"on_each_member's_sign": {"agree": 3, "disagree": 0}, "on_each_pair's_order": {"agree": 3, "disagree": 0}, "mean_difference": -0.0467, "mean_absolute_difference_as_percent_of_the_mean_size": 2.7, "mean_absolute_difference_in_changes_between_members_as_percent_of_their_mean_size": 3.9}, "CCSD(T) against ωB97M-V": {"on_each_member's_sign": {"agree": 3, "disagree": 0}, "on_each_pair's_order": {"agree": 3, "disagree": 0}, "mean_difference": -0.0667, "mean_absolute_difference_as_percent_of_the_mean_size": 5.0, "mean_absolute_difference_in_changes_between_members_as_percent_of_their_mean_size": 25.0}}}, {"quantity": "the threshold at 0 K of dissociative ionisation, in eV", "methods_and_checks": ["A threshold is the least energy that an electron has to bring for the parts at rest, with no barrier or resonance calculated, and a negative one means that the step gives out energy. Single points in PySCF, in a triple-zeta basis with diffuse functions (quadruple zeta for CCSD(T)), on ωB97X-D3(BJ) structures, with a shared spin–orbit shift and, unless the value is vertical, zero-point energy. A member may never have been made. Each ion has the lowest form that any start reached. Other isomers weren't searched for, and may lie lower. The check that follows covers only the members that are marked as within it. On 16 measured thresholds of dissociative ionisation (of halomethanes, three hydrides and three carbonyls), ωB97M-V is off by a mean of 0.25 eV (2.1%), which passes the limit of 3% that was set beforehand, as do its trends."], "members": [{"member": "e⁻ + Sb(OH) → Sb⁺ + OH + 2 e⁻", "note": "One determinant may give only part of the spin–orbit lowering of the free Sb⁺, so thresholds that produce it may be too high.", "ωB97M-V": 11.64, "PBE0-D3(BJ)": 11.73, "r²SCAN-D4": 11.91, "B2GP-PLYP-D3(BJ)": 11.64, "CCSD(T)": 11.68}, {"member": "e⁻ + Sb(OH)2 → Sb(OH)⁺ + OH + 2 e⁻", "ωB97M-V": 11.33, "PBE0-D3(BJ)": 11.33, "r²SCAN-D4": 11.4, "B2GP-PLYP-D3(BJ)": 11.3, "CCSD(T)": 11.37}, {"member": "e⁻ + Sb(OH)3 → Sb(OH)2⁺ + OH + 2 e⁻", "ωB97M-V": 11.22, "PBE0-D3(BJ)": 11.15, "r²SCAN-D4": 11.17, "B2GP-PLYP-D3(BJ)": 11.18, "CCSD(T)": 11.29}], "agreement": {"margin": 0.05, "all methods": {"on_each_member's_sign": {"agree": 3, "disagree": 0}, "on_each_pair's_order": {"agree": 3, "disagree": 0}}, "PBE0-D3(BJ) against ωB97M-V": {"on_each_member's_sign": {"agree": 3, "disagree": 0}, "on_each_pair's_order": {"agree": 3, "disagree": 0}, "mean_difference": 0.00667, "mean_absolute_difference_as_percent_of_the_mean_size": 0.5, "mean_absolute_difference_in_changes_between_members_as_percent_of_their_mean_size": 38.1}, "r²SCAN-D4 against ωB97M-V": {"on_each_member's_sign": {"agree": 3, "disagree": 0}, "on_each_pair's_order": {"agree": 3, "disagree": 0}, "mean_difference": 0.0967, "mean_absolute_difference_as_percent_of_the_mean_size": 1.1, "mean_absolute_difference_in_changes_between_members_as_percent_of_their_mean_size": 76.2}, "B2GP-PLYP-D3(BJ) against ωB97M-V": {"on_each_member's_sign": {"agree": 3, "disagree": 0}, "on_each_pair's_order": {"agree": 3, "disagree": 0}, "mean_difference": -0.0233, "mean_absolute_difference_as_percent_of_the_mean_size": 0.2, "mean_absolute_difference_in_changes_between_members_as_percent_of_their_mean_size": 9.5}, "CCSD(T) against ωB97M-V": {"on_each_member's_sign": {"agree": 3, "disagree": 0}, "on_each_pair's_order": {"agree": 3, "disagree": 0}, "mean_difference": 0.05, "mean_absolute_difference_as_percent_of_the_mean_size": 0.4, "mean_absolute_difference_in_changes_between_members_as_percent_of_their_mean_size": 7.1}}}, {"quantity": "the threshold at 0 K of dissociative attachment, with the electron on what remains, in eV", "methods_and_checks": ["A threshold is the least energy that an electron has to bring for the parts at rest, with no barrier or resonance calculated, and a negative one means that the step gives out energy. Single points in PySCF, in a triple-zeta basis with diffuse functions (quadruple zeta for CCSD(T)), on ωB97X-D3(BJ) structures, with a shared spin–orbit shift and, unless the value is vertical, zero-point energy. A member may never have been made. Each ion has the lowest form that any start reached. Other isomers weren't searched for, and may lie lower. Thresholds of attachment aren't checked against measurements."], "members": [{"member": "e⁻ + Sb(OH) → Sb⁻ + OH", "ωB97M-V": 1.99, "PBE0-D3(BJ)": 1.94, "r²SCAN-D4": 1.96, "B2GP-PLYP-D3(BJ)": 2.06, "CCSD(T)": 1.99}, {"member": "e⁻ + Sb(OH)2 → Sb(OH)⁻ + OH", "ωB97M-V": 2.31, "PBE0-D3(BJ)": 2.27, "r²SCAN-D4": 2.31, "B2GP-PLYP-D3(BJ)": 2.37, "CCSD(T)": 2.33}, {"member": "e⁻ + Sb(OH)3 → Sb(OH)2⁻ + OH", "ωB97M-V": 2.76, "PBE0-D3(BJ)": 2.72, "r²SCAN-D4": 2.79, "B2GP-PLYP-D3(BJ)": 2.82, "CCSD(T)": 2.83}], "agreement": {"margin": 0.05, "all methods": {"on_each_member's_sign": {"agree": 3, "disagree": 0}, "on_each_pair's_order": {"agree": 3, "disagree": 0}}, "PBE0-D3(BJ) against ωB97M-V": {"on_each_member's_sign": {"agree": 3, "disagree": 0}, "on_each_pair's_order": {"agree": 3, "disagree": 0}, "mean_difference": -0.0433, "mean_absolute_difference_as_percent_of_the_mean_size": 1.8, "mean_absolute_difference_in_changes_between_members_as_percent_of_their_mean_size": 1.3}, "r²SCAN-D4 against ωB97M-V": {"on_each_member's_sign": {"agree": 3, "disagree": 0}, "on_each_pair's_order": {"agree": 3, "disagree": 0}, "mean_difference": 0.0, "mean_absolute_difference_as_percent_of_the_mean_size": 0.8, "mean_absolute_difference_in_changes_between_members_as_percent_of_their_mean_size": 7.8}, "B2GP-PLYP-D3(BJ) against ωB97M-V": {"on_each_member's_sign": {"agree": 3, "disagree": 0}, "on_each_pair's_order": {"agree": 3, "disagree": 0}, "mean_difference": 0.0633, "mean_absolute_difference_as_percent_of_the_mean_size": 2.7, "mean_absolute_difference_in_changes_between_members_as_percent_of_their_mean_size": 1.3}, "CCSD(T) against ωB97M-V": {"on_each_member's_sign": {"agree": 3, "disagree": 0}, "on_each_pair's_order": {"agree": 3, "disagree": 0}, "mean_difference": 0.03, "mean_absolute_difference_as_percent_of_the_mean_size": 1.3, "mean_absolute_difference_in_changes_between_members_as_percent_of_their_mean_size": 9.1}}}]}